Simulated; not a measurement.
{"formula": "Cr3P2", "space_group": "Pnma", "property": "relaxed structure and formation energy", "method": {"name": "r²SCAN", "program": "dft", "known_error": "On magnetic metals in our tests, it missed measured formation enthalpies by 0.08 eV per atom and volumes by 2% on average. Its competing phases and elements may have used any of our builds. Put on one zero, their energies agreed within 0.13 meV per atom in nine of ten, but about one magnetic run in fifty ended in another state."}, "notes": ["A learned potential took the relaxation's first steps, and DFT finished it. No distortion of lower symmetry was looked for, except any that an order of spins or orbitals brings, so the crystal may be unstable against one.", "The hull is built from a list of measured and predicted phases of these elements, in the same method. Most of those were relaxed by a learned potential and then loosely by DFT, which in a few left the potential's cell as it was.", "In our tests the cohesive energies of 22 transition metals missed by 0.4 eV per atom on average, and a compound carries its elements' errors in proportion.", "A label such as Cr1 counts that element's sites, in the structure's order.", "The formation energy is relative to antiferromagnetic bcc Cr and black P (measured enthalpies usually start from red P or else from white P, which lies higher).", "Our list of phases has no other structure of this formula, so none was compared.", "r²SCAN puts the magnetic metals Cr, Fe and Co too low in energy beside many of their compounds, so one that has been made can seem unstable, most of all where that element is among its competing phases. In our tests, the formation energies of CoSb, Co₂P, Zr₂Co, HfCo₂, FeGe, FeSi and Cr₃Si lay about 0.1 to 0.2 eV per atom above measured ones, but those of Pt's alloys with Cr or Fe (CrPt₃, FePt, FePt₃ and Fe₃Pt) lay about as far below.", "r²SCAN can give a metal moments that are too large, or that the real one lacks, and can choose the wrong order.", "r²SCAN's large moments on Cr made several metals' volumes over 5% too large in our tests."], "caution": "Some of these results are doubtful; see the notes after them.", "values": {"formation_energy_eV_per_atom": -0.449, "energy_above_hull_meV_per_atom": 23, "cohesive_energy_eV_per_atom": 3.9, "band_gap_eV": 0.0, "states_at_fermi_level_per_eV_per_atom": 0.29, "unenhanced_sommerfeld_coefficient_mJ_per_K2_per_mol_of_atoms": 0.67, "density_g_per_cm3": 5.24, "volume_Å3_per_atom": 13.81, "magnetic_order": "antiferromagnetic", "kind_of_order_is_decided_in_this_method": true, "net_moment_μB_per_formula_unit": 0.0, "dimensions_of_bonding": 3, "is_polar": false, "nearest_neighbours_Å": {"Cr–P": 2.36}, "neighbours": {"Cr1": "5 P (1 at 2.39, 2 at 2.41 and 2 at 2.46 Å) and 7 Cr (1 at 2.99, 2 at 3.00 and 4 at 3.06 Å)", "Cr2": "5 P at 2.36 to 2.77 Å and 7 Cr at 2.74 to 3.06 Å", "Cr3": "5 P (1 at 2.38 and 4 at 2.43 Å) and 4 Cr (2 at 2.74, 1 at 2.84 and 1 at 2.99 Å)", "P1": "8 Cr at 2.39 to 2.77 Å", "P2": "7 Cr at 2.36 to 2.43 Å"}, "lowest_mixture_of_other_formulas": [{"formula": "Cr4P3", "space_group": "C2/m", "share_of_atoms": 0.7, "formation_energy_eV_per_atom": -0.501, "structure_is_by_analogy": true}, {"formula": "Cr2P", "space_group": "P-62m", "share_of_atoms": 0.3, "formation_energy_eV_per_atom": -0.406, "structure_is_from": "the Materials Project"}], "energy_above_that_mixture_meV_per_atom": 23}, "structure": {"cell": {"a": 9.107, "b": 3.341, "c": 9.076}, "sites": [["Cr", "4c", 0.0462, 0.25, 0.1337], ["Cr", "4c", 0.2231, 0.25, 0.7819], ["Cr", "4c", 0.3661, 0.25, 0.0605], ["P", "4c", 0.3159, 0.25, 0.4917], ["P", "4c", 0.4787, 0.25, 0.8239]], "relaxed_in": "r²SCAN", "before_relaxation": {"source": "a calculated one from the Alexandria database", "space_group": "Pnma", "cell": {"a": 8.739, "b": 2.894, "c": 9.357}, "sites": [["Cr", "4c", 0.0572, 0.25, 0.1305], ["Cr", "4c", 0.2249, 0.25, 0.7643], ["Cr", "4c", 0.3686, 0.25, 0.0474], ["P", "4c", 0.3157, 0.25, 0.4684], ["P", "4c", 0.474, 0.25, 0.8244]]}}, "notes_on_the_results": {"notes": ["The states at the Fermi level are averaged over about 0.1 eV. Its bands overlap so little that this average may be what gives it most of them, so they and the Sommerfeld coefficient are only rough.", "Through its 5 P, Cr1 shares edges with 11 Cr, and corners with 11 Cr (Cr–P–Cr 127 to 155°). Through its 5 P, Cr2 shares a face with 1 Cr, edges with 7 Cr, and corners with 16 Cr (Cr–P–Cr 82 to 155°). Through its 5 P, Cr3 shares a face with 1 Cr, edges with 8 Cr, and corners with 13 Cr (Cr–P–Cr 123 to 147°).", "It has no gap, as the valence and conduction bands overlap, by at least 0.18 eV."]}, "run_times": {"relaxation_and_ground_state": ["The learned potential PET-OMat, first guess at the structure, which DFT may not use (20 atoms): 11 s on 4 vCPUs (AMD EPYC).", "r²SCAN single point (20 atoms, 40 k-points, spin-polarised): 76 s on 4 vCPUs (AMD EPYC).", "r²SCAN single point (20 atoms, 144 k-points, spin-polarised, light settings): 45 s on 16 vCPUs (AMD EPYC).", "r²SCAN relaxation, 13 runs (spin-polarised): from 17 s (20 atoms, 144 k-points, 3 steps) to 2.9 min (20 atoms, 144 k-points, 11 steps) on 16 vCPUs (AMD EPYC), summing to 12 min.", "r²SCAN single point (20 atoms, 126 k-points, light settings): 14 s on 4 vCPUs (AMD EPYC).", "r²SCAN single point, 86 runs (spin-polarised): from 8 s to 55 s (both of those: 20 atoms, 126 k-points, light settings) on 16 vCPUs, summing to 31 min.", "r²SCAN single point with band energies, 3 runs (20 atoms, 320 k-points, spin-polarised): from 44 s (bands at 17 k-points) to 81 s (bands at 165 k-points) on 16 vCPUs (AMD EPYC), summing to 3.0 min.", "Together these used 13 vCPU-hours."]}}